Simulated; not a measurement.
{"formula": "MgNi6Al8", "space_group": "R-3", "property": "relaxed structure and formation energy", "method": {"name": "r²SCAN", "program": "dft", "known_error": "On alloys and other crystals with few anions or none in our tests, it missed measured formation enthalpies by 0.05 eV per atom and volumes by 1.5% on average. Its competing phases and elements may have used any of our builds. Put on one zero, their energies agreed within 0.13 meV per atom in nine of ten, but about one magnetic run in fifty ended in another state."}, "notes": ["A learned potential took the relaxation's first steps, and DFT finished it. No distortion of lower symmetry was looked for, except any that an order of spins or orbitals brings, so the crystal may be unstable against one.", "The hull is built from a list of measured and predicted phases of these elements, in the same method. Most of those were relaxed by a learned potential and then loosely by DFT, which in a few left the potential's cell as it was.", "In our tests the cohesive energies of 22 transition metals missed by 0.4 eV per atom on average, and a compound carries its elements' errors in proportion.", "The states at the Fermi level are averaged over about 0.1 eV.", "A label such as Al1 counts that element's sites, in the structure's order.", "The formation energy is relative to hcp Mg, ferromagnetic fcc Ni and fcc Al.", "Our list of phases has no other structure of this formula, so none was compared."], "values": {"formation_energy_eV_per_atom": -0.557, "energy_above_hull_meV_per_atom": 53, "cohesive_energy_eV_per_atom": 4.45, "band_gap_eV": 0.0, "states_at_fermi_level_per_eV_per_atom": 0.27, "unenhanced_sommerfeld_coefficient_mJ_per_K2_per_mol_of_atoms": 0.64, "density_g_per_cm3": 4.75, "volume_Å3_per_atom": 13.8, "magnetic_order": "none", "dimensions_of_bonding": 3, "is_polar": false, "nearest_neighbours_Å": {"Ni–Al": 2.42, "Mg–Ni": 2.49}, "neighbours": {"Mg": "6 Ni at 2.49 Å and 6 Al at 2.90 Å", "Ni": "7 Al at 2.42 to 2.57 Å, 1 Mg at 2.49 Å and 3 Ni (1 at 2.66 and 2 at 2.79 Å)", "Al1": "6 Ni at 2.42 Å and 6 Al (3 at 2.89 and 3 at 2.90 Å)", "Al2": "5 Ni at 2.43 to 2.57 Å, 5 Al (3 at 2.74, 1 at 2.89 and 1 at 2.90 Å) and 1 Mg at 2.90 Å"}, "lowest_mixture_of_other_formulas": [{"formula": "Ni3Al4", "space_group": "Ia-3d", "share_of_atoms": 0.933, "formation_energy_eV_per_atom": -0.654, "structure_is_from": "the Materials Project"}, {"formula": "Mg", "share_of_atoms": 0.067}], "energy_above_that_mixture_meV_per_atom": 53}, "structure": {"cell": {"a": 7.009, "c": 14.601}, "sites": [["Mg", "3a", 0, 0, 0], ["Ni", "18f", 0.0002, 0.3408, 0.9506], ["Al", "6c", 0, 0, 0.3338], ["Al", "18f", -0.0003, 0.3325, 0.7841]], "relaxed_in": "r²SCAN", "before_relaxation": {"source": "a calculated one from the Alexandria database", "space_group": "R-3", "cell": {"a": 7.073, "c": 14.712}, "sites": [["Mg", "3a", 0, 0, 0], ["Ni", "18f", 0.0003, 0.3411, 0.9503], ["Al", "6c", 0, 0, 0.3338], ["Al", "18f", 0.0002, 0.3331, 0.7841]]}}, "notes_on_the_results": {"notes": ["The relaxed crystal is itself among the listed phases, one from Alexandria.", "No lower state came from starting with parallel spins."]}, "run_times": {"relaxation_and_ground_state": ["The learned potential PET-OMat, first guess at the structure, which DFT may not use (15 atoms): 10 s on 4 vCPUs (AMD EPYC).", "r²SCAN single point, 2 runs (15 atoms): 11 s (50 k-points, spin-polarised) and 11 s (162 k-points, light settings) on 4 vCPUs (AMD EPYC).", "r²SCAN single point, 3 runs (15 atoms): from 6 s (162 k-points, spin-polarised, light settings) to 8 s (484 k-points) on 16 vCPUs (AMD EPYC), summing to 21 s.", "r²SCAN relaxation, 2 runs (15 atoms): 8 s (162 k-points, 5 steps) and 14 s (484 k-points, 4 steps) on 16 vCPUs (AMD EPYC).", "r²SCAN single point with band energies (15 atoms, 7×7×7 k-mesh, bands at 246 k-points): 15 s on 16 vCPUs (AMD EPYC).", "Together these used 18 vCPU-minutes."]}}